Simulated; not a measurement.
{"formula": "CrPO4", "space_group": "Pnma", "property": "refractive index and optical absorption", "method": {"name": "r²SCAN+U by independent particles, moved to HSE06's gap, without excitons, local fields, phonons or spin–orbit coupling", "program": "dft", "known_error": "We have no test on magnets, and in our tests on 54 other crystals with direct gaps over 1.2 eV, it missed the refractive index measured below the gap by 3% on average."}, "notes": ["In a magnet one shift for all transitions is crude, and those within an ion's own shell, which colour many such crystals, are missing.", "The onsets share the error of HSE06's gap. In our tests on 44 magnetic insulators of 3d metals, HSE06 missed the measured gap, mostly an edge of absorption, by 0.7 eV on average, and was usually too wide.", "Coordinates of k are in the reciprocal axes of the conventional cell.", "The remaining notes are on the crystal's structure and ground state.", "In our tests on oxides, the gap in r²SCAN with a U missed measured ones by 0.5 eV on average, and was about as often too wide as too narrow.", "r²SCAN+U can choose the wrong magnetic order, or give one to a crystal that really has none."], "caution": "The crystal's structure or ground state is in some doubt; see the notes after the results.", "structure": {"cell": {"a": 9.739, "b": 5.619, "c": 4.694}, "sites": [["Cr", "4c", 0.2307, 0.25, 0.0521], ["P", "4c", 0.4127, 0.25, 0.6146], ["O", "4c", 0.0642, 0.25, 0.8202], ["O", "4c", 0.3884, 0.25, 0.2975], ["O", "8d", 0.1646, 0.5388, 0.2685]], "relaxed_in": "r²SCAN+U (U = 1 eV on Cr)", "starting_structure": "a calculated one from the Alexandria database"}, "values": {"refractive_index_at_long_wavelengths": 1.84, "electronic_permittivity": 3.39, "refractive_index_at_589_nm": 1.88, "refractive_index_at_589_nm_by_polarisation": {"along a": 1.89, "along b": 1.84, "along c": 1.89}, "birefringence_at_long_wavelengths": 0.049, "birefringence_at_589_nm": 0.052, "abbe_number": 35, "onset_of_direct_absorption_at_1_per_μm_eV": 4.1, "onset_above_band_gap_eV": 0.06, "onset_of_direct_absorption_at_10_per_μm_eV": 5.09, "direct_absorption_at_589_nm_per_μm": 0, "efficiency_of_an_ideal_solar_cell_0.5_μm_thick_by_direct_absorption_percent": 0.0}, "ground_state": {"method": "r²SCAN+U", "program": "dft", "energy_above_hull_meV_per_atom": 28, "magnetic_order": "ferromagnetic", "kind_of_order_is_decided_in_this_method": false}, "notes_on_the_results": {"notes": ["Every transition is moved up by 1.51 eV, which makes the least direct gap 4.06 eV, as in HSE06. The band gap in HSE06 is 4.04 eV, and without phonons nothing is absorbed between the two.", "The transition across r²SCAN+U's least direct gap, at a point near k = (0.06, 0.23, 0.02), is forbidden or nearly so: its Kane energy 2|p|²/m is under 0.01 eV. The first transition at that point whose mean Kane energy is 1 eV or more lies 2.61 eV higher.", "Some polarisation reaches 1 per μm at 4.09 eV, and at 4.25 eV all of them do, a spread of 0.16 eV. By axis, it is first reached at 4.25 eV along a, 4.09 eV along b and 4.10 eV along c.", "Up to 11 eV, the mean ε₂, smoothed by 0.1 eV, has peaks of 0.92 at 5.2 eV and 3.7 at 8.1 eV.", "The remaining notes are on the crystal's structure and ground state.", "The crystal lies 28 meV per atom above another structure of this formula, a measured one (COD 1544344) in space group Imma.", "The magnetic order is undecided, since the lowest states are too close to rank with confidence.", "The gap depends on the order: in r²SCAN+U and on the same k-points, another state, with opposed spins and no net moment, has a gap that is 0.15 eV wider."]}, "run_times": {"this_property": ["HSE06 single point with band energies (24 atoms, 32 k-points, bands at 4 k-points, spin-polarised): 50 s on 16 vCPUs (AMD EPYC).", "r²SCAN+U single point with independent-particle optics (24 atoms, 144 k-points, 72-point k-mesh for the optics, 173 bands, k·p interpolation between the k-points, spin-polarised): 73 s on 16 vCPUs (Intel Xeon).", "r²SCAN+U single point with independent-particle optics (24 atoms, 144 k-points, 1 k-point for the optics, 55 empty bands, spin-polarised): 40 s on 16 vCPUs (AMD EPYC).", "Together these used 43 vCPU-minutes."]}}